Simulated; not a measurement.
{"fragment": "CH3NHCH2", "formula": "C2H6N", "face": "Ru(0001)", "about": "Part of a network of reactions for the thermal atomic layer deposition of Ru on itself. The slab was cut from the crystal at rev-vdW-DF2's lattice (a = 2.711, c = 4.276 Å), and is 6.4 Å thick, with its lowest 50% of atoms held. In rev-vdW-DF2's tests of this slab with Cl, CO and an adatom, a finer k-mesh than the energies' moved an energy of adsorption by up to 0.01 eV (0.5%), a wider cell (where the site was the same) by 0.01 eV (0.6%), and more held layers by 0.07 eV (3.3%), where the percentages are of those energies' mean size.", "method": "Plane-wave PAW DFT. rev-vdW-DF2 made the structures and vibrations, from starts that learned potentials proposed, and r²SCAN+rVV10, optB88-vdW and RPBE are single points on those structures. optB88-vdW is close kin to rev-vdW-DF2, so their agreement shows little, and RPBE has no dispersion, so it binds large fragments too weakly. A star marks what is adsorbed. Each fragment is alone in its cell on a clean face, where a film that grows is crowded and rough. Energies are electronic, with no zero-point energy unless they say so. The slab is Ru64, with its lowest 32 atoms held, in a cell of 1.02 nm² by 22.5 Å, with a dipole correction. Its k-mesh is 2×2 shifted for structures and 3×3 shifted for energies, which are extrapolated from a Gaussian smearing of 0.2 eV. Each energy had a search for lower electronic states. rev-vdW-DF2's also tested for a magnet, and the other methods have spin only where it found one. Free molecules and solids were relaxed in rev-vdW-DF2 too, in cells and meshes of their own, and each method has one cutoff for them and the slab. Atoms count as bonded within 1.22 times the sum of their covalent radii plus 0.1 Å, and hollows of different stacking aren't told apart. Wavenumbers are with the slab held still, so by the reduced mass the stretch of a bond to one of its atoms is too low, by up to about half where that atom is much the lighter.", "search": "The learned potential PET-MAD relaxed 112 starts, which were made by docking it at random sites. It then tried 64 changes to the lowest. Another learned potential relaxed 144 more starts. DFT relaxed 5 of the proposed structures.", "known_errors": ["Against 9 binding energies of H, O and small molecules on Ru, Rh and Ir, derived from measurements, the mean absolute error was 0.33 eV (29% of the mean size) in rev-vdW-DF2, 0.49 (43%) in r²SCAN+rVV10, 0.33 (29%) in optB88-vdW and 0.29 (25%) in RPBE. In rev-vdW-DF2, all of them were too strong. RPBE's error is mostly that of NH₃ and two alkanes, which it binds too weakly or not at all. In rev-vdW-DF2, 7 differences between them of over 0.2 eV (0.61 on average) were 25% off, and 100% had the right sign. So rev-vdW-DF2 missed our pass mark (0.2 eV and 25%, with differences under 50% off and 85% right in sign). Trends between faces are barely tested. No measured case had a halogen, a precursor or a large ligand, or was on Mo or a compound.", "A random 75 early fragments were searched again, about three times as hard and from another seed. In rev-vdW-DF2 that found a state over 0.1 eV lower (3% of a mean formation energy) in 6 of them, by at most 0.8 eV. The larger ones among them had had about 50 to 65 starts on PET-MAD, where later ones have 112."], "formation_energy_eV": {"reaction": "2 CH4(g) + NH3(g) → CH3NHCH2* + 2.5 H2(g)", "rev-vdW-DF2": 0.76, "r²SCAN+rVV10": 0.82, "optB88-vdW": 0.82, "RPBE": 2.15, "range": "1.39 eV, 122% of their mean size (0.06 eV without RPBE)", "signs": "agree"}, "in_rev-vdW-DF2": {"bonded": "C to 2 Ru; H to 1 Ru; N to 1 Ru", "bonds_to_the_slab_Å": {"C1–Ru(s)": [2.17, 2.41], "H3–Ru(s)": [2.02], "N4–Ru(s)": [2.17]}, "own_bonds_Å": {"C1–H2": 1.11, "C1–H3": 1.15, "C1–N4": 1.48, "N4–H5": 1.03, "N4–C6": 1.48, "C6–H7": 1.1, "C6–H8": 1.1, "C6–H9": 1.1}, "bader_charge_e": -0.15, "bader_charges_e": {"C1": 0.03, "H2": 0.05, "H3": -0.01, "N4": -0.96, "H5": 0.37, "C6": 0.3, "H7": 0.01, "H8": 0.03, "H9": 0.03}, "work_function_eV": {"clean": 5.3, "with_it": 4.32}, "d_band_centre_of_the_bonded_atoms_when_clean_eV": -1.46, "largest_move_of_a_slab_atom_Å": 0.09, "wavenumbers_cm-1": "89 130 189 222 248 341 411 506 532 844 922 1020 1040 1104 1161 1191 1365 1383 1391 1427 1434 2468 2911 2915 2984 3027 3327", "poses_and_their_eV_above_it_on_the_structures_mesh": [["C to 2 Ru; H to 1 Ru; N to 1 Ru", 0.0], ["C to 2 Ru; N to 1 Ru", 0.0], ["C to 2 Ru; H to 1 Ru; N to 1 Ru", 0.02], ["C to 2 Ru; N to 1 Ru", 0.04]], "structure_Å": "C1 0.00 0.00 1.86; H2 -0.24 -0.74 2.65; H3 -0.85 0.76 1.99; N4 1.26 0.74 2.12; H5 1.99 0.07 2.38; C6 1.19 1.82 3.11; H7 0.88 1.43 4.10; H8 2.17 2.30 3.19; H9 0.46 2.57 2.77; Ru(s) 0.24 -1.19 0.07; Ru(s) -1.12 1.08 0.02; Ru(s) 1.63 1.12 0.02"}, "run_times": ["a search for a fragment's poses with the learned potential PET-MAD (73 atoms): 327 s on 16 vCPUs (AMD EPYC).", "relaxations with a learned potential, and not DFT (73 atoms): 19 s on one shared H100.", "rev-vdW-DF2 relaxation of a slab, 6 runs (64 to 73 atoms): 29 to 187 s each on 16 vCPUs (AMD EPYC, Intel Xeon).", "rev-vdW-DF2 single point on a slab, with a search for lower electronic states, 3 runs (64 to 73 atoms): 16 to 310 s each on 16 vCPUs (AMD EPYC).", "r²SCAN+rVV10 single point on a slab, with a search for lower electronic states, 2 runs (64 to 73 atoms): 130 to 276 s each on 16 vCPUs (AMD EPYC, Intel Xeon).", "optB88-vdW single point on a slab, with a search for lower electronic states, 2 runs (64 to 73 atoms): 32 to 46 s each on 16 vCPUs (AMD EPYC).", "RPBE single point on a slab, with a search for lower electronic states, 2 runs (64 to 73 atoms): 24 to 65 s each on 16 vCPUs (AMD EPYC).", "rev-vdW-DF2 force constants of an adsorbate by finite differences in the DFT code, 2 runs (73 atoms): 321 to 558 s each on 16 vCPUs (AMD EPYC, Intel Xeon)."]}